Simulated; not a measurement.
{"formula": "Ca2SiO4", "space_group": "P2_1/c", "property": "relaxed structure and formation energy", "method": {"name": "r²SCAN", "program": "dft", "known_error": "On oxides and halides in our tests, it missed measured formation enthalpies by 0.07 eV per atom and volumes by 1% on average. Its competing phases and elements may have used any of our builds. Put on one zero, their energies agreed within 0.13 meV per atom in nine of ten, but about one magnetic run in fifty ended in another state."}, "notes": ["A learned potential took the relaxation's first steps, and DFT finished it. No distortion of lower symmetry was looked for, except any that an order of spins or orbitals brings, so the crystal may be unstable against one.", "The hull is built from a list of measured and predicted phases of these elements, in the same method. Most of those were relaxed by a learned potential and then loosely by DFT, which in a few left the potential's cell as it was.", "A label such as Ca1 counts that element's sites, in the structure's order.", "A crystal with this formula and space group has been made, but this one began from another, predicted structure, and needn't have the same arrangement of atoms.", "The formation energy is relative to fcc Ca, diamond Si and O₂ molecules.", "The relaxed crystal is itself among the listed phases, one from the Materials Project.", "The gap in r²SCAN is typically 20 to 30% too narrow, by our tests."], "structure": {"cell": {"a": 5.721, "b": 8.221, "c": 9.109, "beta": 118.4}, "sites": [["Ca", "4e", 0.0832, 0.1573, 0.3729], ["Ca", "4e", 0.3524, 0.0124, 0.1357], ["Si", "4e", 0.2573, 0.694, 0.9625], ["O", "4e", 0.0152, 0.6802, 0.4344], ["O", "4e", 0.1691, 0.6037, 0.7863], ["O", "4e", 0.2877, 0.5611, 0.1034], ["O", "4e", 0.4759, 0.1936, 0.9771]], "relaxed_in": "r²SCAN", "before_relaxation": {"source": "a calculated one from the Materials Project", "space_group": "P2_1/c", "cell": {"a": 5.772, "b": 8.295, "c": 9.211, "beta": 118.22}, "sites": [["Ca", "4e", 0.0822, 0.1581, 0.3725], ["Ca", "4e", 0.3533, 0.0124, 0.1369], ["Si", "4e", 0.2586, 0.6945, 0.9634], ["O", "4e", 0.0163, 0.6792, 0.4348], ["O", "4e", 0.1713, 0.6029, 0.7883], ["O", "4e", 0.2879, 0.5629, 0.1049], ["O", "4e", 0.4745, 0.1931, 0.9765]]}}, "values": {"formation_energy_eV_per_atom": -3.32, "energy_above_hull_meV_per_atom": 7, "cohesive_energy_eV_per_atom": 6.21, "band_gap_eV": 5.46, "gap_is_direct": true, "least_direct_gap_eV": 5.46, "density_g_per_cm3": 3.04, "volume_Å3_per_atom": 13.46, "magnetic_order": "none", "dimensions_of_bonding": 3, "is_polar": false, "nearest_neighbours_Å": {"Si–O": 1.62, "Ca–O": 2.29}, "neighbours": {"Ca1": "7 O at 2.33 to 2.59 Å", "Ca2": "6 O at 2.29 to 2.50 Å", "Si": "4 O at 1.62 to 1.65 Å [SiO₄ tetrahedron, angles 106 to 113°]", "O1": "1 Si at 1.65 Å and 4 Ca at 2.34 to 2.59 Å", "O2, O3 and O4": "1 Si at 1.62 to 1.64 Å and 3 Ca at 2.29 to 2.58 Å"}, "shortest_distances_of_other_pairs_Å": {"Ca–Si": 2.97, "Ca–Ca": 3.41}, "lowest_mixture_of_other_formulas": [{"formula": "Ca8Si5O18", "space_group": "Pbcn", "share_of_atoms": 0.633, "formation_energy_eV_per_atom": -3.312, "structure_is_from": "the Materials Project"}, {"formula": "Ca3SiO5", "space_group": "P-1", "share_of_atoms": 0.367, "formation_energy_eV_per_atom": -3.287, "structure_is_from": "the Materials Project"}], "energy_above_that_mixture_meV_per_atom": -17}, "measured": ["Measured: density 3.32 g/cm³ (β (larnite), 298 K, neutron powder diffraction).", "Measured: density 3.338 g/cm³ (larnite, β, 298 K, X-ray diffraction).", "Measured: density 3.33 g/cm³ (β).", "Measured: formation enthalpy -2252 kJ/mol, or -3.334 eV/atom (β, 298 K).", "Measured: formation enthalpy -538 kcal/mol (β, single crystal, 298 K).", "Measured: formation enthalpy -2308 kJ/mol (monoclinic).", "Measured: volume 12.36 Å³/atom (diffraction).", "Measured: volume 12.33 Å³/atom (diffraction).", "Measured: volume 12.32 Å³/atom (diffraction)."], "notes_on_the_results": {"notes": ["Through its 7 O, Ca1 shares edges with 4 Ca and 3 Si, and corners with 8 Ca and 1 Si. Through its 6 O, Ca2 shares edges with 5 Ca and 1 Si, and corners with 4 Ca (Ca–O–Ca 111 to 135°) and 4 Si. Through its 4 O, Si shares edges with 4 Ca, and corners with 5 Ca.", "The crystal lies 7 meV per atom above another structure of this formula, a measured one (COD 9014595) in space group Pnma. That structure has a formation energy of −3.327 eV per atom and 13.7 Å³ per atom, and is listed with 28 atoms in its primitive cell. On its own mesh of k-points, that structure's gap is 4.8 eV in r²SCAN.", "No moments survive from a start with parallel spins.", "The band gap is direct, at Γ."]}, "run_times": {"relaxation_and_ground_state": ["The learned potential PET-MAD, first guess at the structure, which DFT may not use (28 atoms): 13 s on 4 vCPUs (AMD EPYC).", "r²SCAN single point, 2 runs (28 atoms): 8 s (24 k-points, spin-polarised) and 16 s (112 k-points) on 16 vCPUs (AMD EPYC).", "r²SCAN relaxation (28 atoms, 24 k-points, 4 steps): 9 s on 16 vCPUs (AMD EPYC).", "r²SCAN single point with band energies, 3 runs (28 atoms, 24 k-points): from 8 s (bands at 22 k-points) to 21 s (bands at 74 k-points) on 16 vCPUs (AMD EPYC), summing to 39 s.", "Together these used 20 vCPU-minutes."]}}